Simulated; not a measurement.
{"formula": "Ti4Ni2O", "space_group": "Fd-3m", "property": "the elastic constants, and the bulk, shear and Young's moduli", "method": {"name": "small strains, starting from the crystal as relaxed in PBE", "program": "our DFT code", "run_in": "PBE", "as_run": ["Our DFT code strained the relaxed crystal, in PBE."], "in_general": "The cell is strained slightly along each independent direction, its atoms are relaxed, and the elastic constants are read from the stresses, in the ground state's own method and magnetic order. The moduli are Hill's means for a dense polycrystal at 0 K. They say how a perfect crystal gives at first, and nothing of when it yields or breaks. Our DFT code, VASP or ABINIT gives the forces and stresses, and our own scripts fit the constants to them. Outside our DFT code they also relax the atoms, and they correct VASP's stress for its cutoff."}, "notes": ["Our DFT code strained the relaxed crystal, in PBE."], "structure": {"origin_choice": 2, "cell": {"a": 11.329}, "sites": [["Ti", "16c", 0, 0, 0], ["Ti", "48f", 0.4424, 0.125, 0.125], ["Ni", "32e", 0.2115, 0.2115, 0.2115], ["O", "16d", 0.5, 0.5, 0.5]], "relaxed_in": "PBE", "starting_structure": "a measured one from the Crystallography Open Database"}, "values": {"bulk_modulus_in_GPa": 171, "shear_modulus_in_GPa": 73, "Young's_modulus_in_GPa": 192}, "notes_on_the_results": {"notes": ["Elastic constants in GPa (atoms relaxed under strains of about 2%): C₁₁ = 271, C₁₂ = 121, C₄₄ = 71.7.", "A polycrystal, by Hill's mean: bulk modulus 171 GPa, shear modulus 73.0 GPa, Young's modulus 192 GPa, Poisson's ratio 0.31."]}, "run_times": {"this_calculation": ["Our DFT code, PBE relaxation in a fixed cell for the elastic constants, 3 runs (28 atoms, 9×9×9 k-mesh, spin-polarised): from 2.4 min (4 steps) to 41 min (6 steps) on 16 vCPUs, summing to 60 min."]}}